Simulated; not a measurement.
{"material": "amorphous Si₀.₈Nb₀.₂O₂.₁ on SiGe₃", "family": "amorphous insulators on silicon, germanium and other cubic channels", "design": {"channel": "SiGe3", "host": "Si", "guest": "Nb", "share": 0.2, "nitrogen": 0}, "what": "one periodic stack of amorphous Si₀.₈Nb₀.₂O₂.₁ and SiGe₃(001), with two interfaces", "formula": "Nb8Ge64O100Si56", "method": "A stack is periodic, with two abrupt interfaces on SiGe₃(001), and has no native oxide, interlayer, hydrogen or fixed charge. The insulator has just enough extra anions to take the electrons of the faces' cut bonds. The channel is an unstrained, ordered cell of eight atoms, and not a random alloy. The insulator was melted and quenched between the faces by the learned potential PET-MAD, with every mass set to 25 u, under restraints that keep the channel whole, its back bonds free of anions, the anions apart and the film unpolarised. Then r²SCAN relaxed it for up to about eight steps at one k-point, with the channel's inner planes held, and lined up the two sides by the potentials at their atoms. The insulator's edges are medians over 6 cells of the glass alone, which PET-MAD quenched and r²SCAN relaxed. They are from PBE0 with 1/ε∞ of exact exchange, in one snapshot of PET-MAD's zero-point and 300 K vibrations. The channel's edges are HSE06's at r²SCAN's lattice, with the valence edge raised as spin–orbit coupling raises r²SCAN's. The code is our DFT code, but for the channel's lattice and spin–orbit shift and the glass's ε∞, which are VASP's.", "check_against_measurements": {"summary": "This method failed its check, against internal photoemission from one group on 12 channels and photoemission from seven groups on silicon. Between channels, a change in the insulator's conduction edge over the channel's valence edge was 0.68 eV off (root mean square), where 0.5 was allowed and predicting no change gives 0.70. A change of insulator was 0.69 eV off for electrons, against 0.64, and 0.87 for holes, against 0.92. Without silica, both were about twice as far off as predicting no change. Against internal photoemission, the conduction edges of insulators other than silica lay 0.5 eV too low on silicon, on average, and 0.5 eV too high on germanium. Barriers for holes were 0.7 eV too high on average, and Al₂O₃'s and HfO₂'s on silicon 0.9 to 2.3 eV too high. Nine of the alloy channels weren't compared, SiGe among them. The channel's gap, which the barrier for electrons subtracts, is unchecked, as are the density, the permittivity and the bonds.", "properties": {}}, "caveats": ["The potential feels no long-range field, and it sets where the ions near the interface end up, and so the interface's dipole. Melting eight pairs again in r²SCAN moved their mean barriers by up to 0.7 eV, and the standard errors leave that out.", "A stack has a gap if r²SCAN gives it over 0.3 eV at its one k-point. The others are averaged in, and the mean is unsound if they are the majority.", "By our own rule, a cell is partly crystallised if its cations' strongest Bragg peak is over half a perfect crystal's. Glassy ones have 0.15 to 0.4 of it, and some lie between.", "The hybrid's gaps of these glasses can miss those of real films by about 2 eV either way. Silica's is 9.9 eV against a measured 8.9 (Afanas'ev and Stesmans, 2000)."], "this_stack": {"electron_barrier_ev": 2.677, "hole_barrier_ev": 4.027, "r2scan_gap_at_one_k_point_ev": 0.652}, "mean_of_all_stacks": {"electron_barrier_ev": 2.147, "hole_barrier_ev": 4.56, "percent_with_a_gap": 80.0}, "partly_crystallised": false, "strongest_bragg_peak_of_the_cations": 0.231, "mean_atom_of_the_channel_faces": {"bonds_to_insulator_anions": 2.062, "bonds_to_insulator_cations": 0.0, "bonds_along_the_face": 0.0, "share_with_under_four_bonds": 0.062}, "largest_force_left_ev_angstrom": 0.136, "quench_ps": 13.8, "structure_from_learned_potential": {"lattice_angstrom": [[11.229, 0.0, 0.0], [0.0, 11.229, 0.0], [0.0, 0.0, 32.32]], "sites_fractional": [["Ge", 0.9876, 0.9848, 0.4316], ["Ge", 0.2774, 0.2755, 0.452], ["Ge", 0.0285, 0.5157, 0.4245], ["Ge", 0.2496, 0.7287, 0.4253], ["Ge", 0.5212, 0.0054, 0.4309], ["Ge", 0.7178, 0.2316, 0.4332], ["Ge", 0.4758, 0.4877, 0.4261], ["Ge", 0.7735, 0.767, 0.4347], ["Ge", 0.3663, 0.1262, 0.3964], ["Ge", 0.3754, 0.6178, 0.3797], ["Ge", 0.8674, 0.1247, 0.3906], ["Ge", 0.8717, 0.6197, 0.3887], ["Si", 0.1416, 0.3617, 0.3924], ["Si", 0.1351, 0.8813, 0.3902], ["Si", 0.6191, 0.3717, 0.3888], ["Si", 0.6405, 0.88, 0.3875], ["Si", 0.2522, 0.0053, 0.3485], ["Si", 0.2417, 0.4904, 0.3453], ["Si", 0.7527, 0.0027, 0.3452], ["Si", 0.7439, 0.4963, 0.3479], ["Ge", 0.0035, 0.2515, 0.3497], ["Ge", 0.0023, 0.7546, 0.3484], ["Ge", 0.4936, 0.2453, 0.3485], ["Ge", 0.5086, 0.7556, 0.3465], ["Ge", 0.1264, 0.1236, 0.304], ["Ge", 0.3736, 0.3764, 0.304], ["Ge", 0.1264, 0.6236, 0.304], ["Ge", 0.3736, 0.8764, 0.304], ["Ge", 0.6264, 0.1236, 0.304], ["Ge", 0.8736, 0.3764, 0.304], ["Ge", 0.6264, 0.6236, 0.304], ["Ge", 0.8736, 0.8764, 0.304], ["Ge", 0.0014, 0.9986, 0.2596], ["Ge", 0.2486, 0.2514, 0.2596], ["Ge", 0.0014, 0.4986, 0.2596], ["Ge", 0.2486, 0.7514, 0.2596], ["Ge", 0.5014, 0.9986, 0.2596], ["Ge", 0.7486, 0.2514, 0.2596], ["Ge", 0.5014, 0.4986, 0.2596], ["Ge", 0.7486, 0.7514, 0.2596], ["Ge", 0.3736, 0.1236, 0.2162], ["Ge", 0.3736, 0.6236, 0.2162], ["Ge", 0.8736, 0.1236, 0.2162], ["Ge", 0.8736, 0.6236, 0.2162], ["Si", 0.1264, 0.3764, 0.2162], ["Si", 0.1264, 0.8764, 0.2162], ["Si", 0.6264, 0.3764, 0.2162], ["Si", 0.6264, 0.8764, 0.2162], ["Si", 0.2486, 0.9986, 0.1737], ["Si", 0.2486, 0.4986, 0.1737], ["Si", 0.7486, 0.9986, 0.1737], ["Si", 0.7486, 0.4986, 0.1737], ["Ge", 0.0014, 0.2514, 0.1737], ["Ge", 0.0014, 0.7514, 0.1737], ["Ge", 0.5014, 0.2514, 0.1737], ["Ge", 0.5014, 0.7514, 0.1737], ["Ge", 0.1264, 0.1236, 0.1303], ["Ge", 0.3736, 0.3764, 0.1303], ["Ge", 0.1264, 0.6236, 0.1303], ["Ge", 0.3736, 0.8764, 0.1303], ["Ge", 0.6264, 0.1236, 0.1303], ["Ge", 0.8736, 0.3764, 0.1303], ["Ge", 0.6264, 0.6236, 0.1303], ["Ge", 0.8736, 0.8764, 0.1303], ["Ge", 0.0032, 0.0004, 0.0837], ["Ge", 0.25, 0.2474, 0.0841], ["Ge", 0.0033, 0.5012, 0.0836], ["Ge", 0.2464, 0.7512, 0.0839], ["Ge", 0.5026, 0.9995, 0.0885], ["Ge", 0.7567, 0.2468, 0.0843], ["Ge", 0.5015, 0.4998, 0.0841], ["Ge", 0.7557, 0.7453, 0.0862], ["Ge", 0.3946, 0.1305, 0.0424], ["Ge", 0.3683, 0.6203, 0.039], ["Ge", 0.8805, 0.1192, 0.0368], ["Ge", 0.8801, 0.6318, 0.0378], ["Si", 0.1372, 0.3807, 0.0405], ["Si", 0.1278, 0.8825, 0.039], ["Si", 0.6347, 0.376, 0.043], ["Si", 0.6359, 0.882, 0.0493], ["Si", 0.2606, 0.9615, 0.9855], ["Si", 0.2983, 0.4489, 0.9973], ["Si", 0.728, 0.007, 0.0002], ["Si", 0.7685, 0.4787, 0.9991], ["Ge", 0.9922, 0.2798, 0.996], ["Ge", 0.0566, 0.7105, 0.0004], ["Ge", 0.5355, 0.2395, 0.9963], ["Ge", 0.485, 0.7866, 0.0098], ["O", 0.3675, 0.2047, 0.4922], ["Si", 0.304, 0.3522, 0.7244], ["Si", 0.6926, 0.5794, 0.6656], ["Si", 0.3646, 0.1234, 0.7678], ["O", 0.1122, 0.8639, 0.6255], ["O", 0.9473, 0.308, 0.865], ["O", 0.1616, 0.8245, 0.8747], ["O", 0.5577, 0.9459, 0.84], ["Si", 0.683, 0.6056, 0.8261], ["Si", 0.0182, 0.5569, 0.517], ["O", 0.9715, 0.4952, 0.4747], ["O", 0.831, 0.1348, 0.5265], ["O", 0.3977, 0.106, 0.8159], ["O", 0.5887, 0.8291, 0.6063], ["O", 0.4028, 0.816, 0.8913], ["Si", 0.4078, 0.5474, 0.6681], ["O", 0.891, 0.6793, 0.7453], ["O", 0.9371, 0.9286, 0.5353], ["O", 0.1346, 0.4219, 0.885], ["O", 0.1164, 0.8211, 0.5007], ["O", 0.8025, 0.1518, 0.6804], ["O", 0.3577, 0.4617, 0.87], ["O", 0.0498, 0.1483, 0.5503], ["O", 0.3734, 0.2646, 0.7555], ["O", 0.7496, 0.5181, 0.7071], ["O", 0.9132, 0.8477, 0.459], ["Si", 0.6116, 0.2605, 0.8995], ["O", 0.1753, 0.3863, 0.7437], ["O", 0.5342, 0.7523, 0.9591], ["Nb", 0.1627, 0.9318, 0.7806], ["O", 0.0748, 0.834, 0.7444], ["O", 0.5477, 0.5531, 0.826], ["Si", 0.7728, 0.3722, 0.6099], ["O", 0.369, 0.4754, 0.7098], ["Si", 0.7899, 0.0785, 0.7828], ["O", 0.2891, 0.2753, 0.6809], ["Si", 0.2663, 0.4034, 0.9032], ["O", 0.5694, 0.1596, 0.8675], ["O", 0.1269, 0.2886, 0.6164], ["O", 0.7721, 0.9196, 0.9635], ["O", 0.5163, 0.5979, 0.9032], ["O", 0.1189, 0.6436, 0.4332], ["O", 0.9417, 0.452, 0.7472], ["O", 0.501, 0.7121, 0.5398], ["O", 0.6365, 0.1065, 0.9858], ["O", 0.7498, 0.5737, 0.8695], ["Si", 0.6815, 0.1577, 0.6527], ["Si", 0.8044, 0.5698, 0.9155], ["O", 0.6079, 0.1917, 0.5346], ["O", 0.4169, 0.2087, 0.5999], ["O", 0.4479, 0.0408, 0.7392], ["Si", 0.4772, 0.0586, 0.8542], ["O", 0.2705, 0.3297, 0.5604], ["O", 0.7448, 0.8778, 0.8837], ["O", 0.7004, 0.7608, 0.4822], ["O", 0.1071, 0.6074, 0.7266], ["Nb", 0.0514, 0.9688, 0.881], ["O", 0.3552, 0.4142, 0.4502], ["Si", 0.9565, 0.0686, 0.5234], ["O", 0.7547, 0.2391, 0.8999], ["O", 0.3173, 0.7316, 0.4778], ["O", 0.9048, 0.3307, 0.6248], ["O", 0.0482, 0.9634, 0.8234], ["Si", 0.2851, 0.1263, 0.916], ["Si", 0.9809, 0.8716, 0.6494], ["O", 0.4851, 0.907, 0.4714], ["O", 0.6827, 0.0466, 0.6224], ["Si", 0.5802, 0.0504, 0.7197], ["Nb", 0.6917, 0.8758, 0.6414], ["Si", 0.0702, 0.4681, 0.7248], ["Nb", 0.5276, 0.744, 0.4896], ["O", 0.723, 0.5104, 0.9522], ["O", 0.3031, 0.2647, 0.9072], ["O", 0.0596, 0.4355, 0.6757], ["Nb", 0.1127, 0.306, 0.5459], ["O", 0.0165, 0.0678, 0.4768], ["O", 0.2694, 0.762, 0.5609], ["O", 0.489, 0.4052, 0.5325], ["O", 0.2736, 0.0979, 0.966], ["O", 0.8675, 0.3762, 0.9945], ["Nb", 0.2144, 0.7289, 0.6166], ["O", 0.674, 0.2843, 0.6289], ["O", 0.0136, 0.4435, 0.5489], ["O", 0.7786, 0.9513, 0.8067], ["O", 0.2278, 0.0783, 0.7603], ["O", 0.3721, 0.4539, 0.6297], ["O", 0.305, 0.6826, 0.9343], ["Nb", 0.306, 0.3054, 0.6241], ["Si", 0.2634, 0.8036, 0.9083], ["Si", 0.8212, 0.846, 0.9243], ["O", 0.2135, 0.8928, 0.9446], ["O", 0.7541, 0.5414, 0.7889], ["O", 0.9801, 0.9867, 0.6802], ["Si", 0.7391, 0.2466, 0.5267], ["O", 0.7271, 0.7157, 0.6647], ["O", 0.8638, 0.8742, 0.6218], ["Si", 0.0069, 0.3799, 0.9031], ["O", 0.7508, 0.3044, 0.4801], ["O", 0.823, 0.7045, 0.932], ["O", 0.9403, 0.6818, 0.5225], ["O", 0.3872, 0.0477, 0.8938], ["Si", 0.9245, 0.1062, 0.7004], ["O", 0.7427, 0.5057, 0.6249], ["O", 0.6258, 0.1122, 0.4495], ["O", 0.5404, 0.2665, 0.9424], ["O", 0.9904, 0.749, 0.6762], ["O", 0.1224, 0.6125, 0.6067], ["O", 0.5718, 0.157, 0.6854], ["O", 0.668, 0.095, 0.7571], ["O", 0.1521, 0.3018, 0.4903], ["O", 0.9201, 0.0785, 0.8797], ["Si", 0.0226, 0.3145, 0.6524], ["O", 0.7719, 0.3503, 0.5597], ["Si", 0.6875, 0.8824, 0.8377], ["O", 0.1606, 0.0869, 0.8942], ["Si", 0.8531, 0.1993, 0.8654], ["O", 0.1576, 0.5961, 0.5169], ["O", 0.0296, 0.2902, 0.9423], ["O", 0.3921, 0.9169, 0.9988], ["Si", 0.2191, 0.7266, 0.516], ["O", 0.6766, 0.748, 0.8203], ["O", 0.4055, 0.3584, 0.0032], ["O", 0.9294, 0.4979, 0.9139], ["O", 0.8051, 0.1804, 0.8183], ["O", 0.2641, 0.4611, 0.9492], ["Nb", 0.4529, 0.2593, 0.5398], ["Si", 0.4476, 0.7084, 0.9225], ["O", 0.0186, 0.211, 0.6872], ["Si", 0.0149, 0.7187, 0.7239], ["O", 0.5348, 0.5991, 0.458], ["Si", 0.4975, 0.4957, 0.8686], ["O", 0.9025, 0.0849, 0.7499], ["O", 0.3312, 0.6662, 0.6562], ["O", 0.6262, 0.9326, 0.6962], ["O", 0.548, 0.5651, 0.667], ["Si", 0.8307, 0.5474, 0.7472], ["O", 0.2831, 0.8521, 0.7966], ["Si", 0.9729, 0.8156, 0.5074], ["O", 0.961, 0.8787, 0.9197], ["O", 0.5832, 0.3852, 0.8771]]}, "structure_after_r2scan": {"lattice_angstrom": [[11.229, 0.0, 0.0], [0.0, 11.229, 0.0], [0.0, 0.0, 32.32]], "sites_fractional": [["Ge", 0.9853, 0.9812, 0.4324], ["Ge", 0.2778, 0.273, 0.4505], ["Ge", 0.0274, 0.5179, 0.425], ["Ge", 0.2468, 0.7275, 0.427], ["Ge", 0.5233, 0.0035, 0.4296], ["Ge", 0.7169, 0.2267, 0.4343], ["Ge", 0.4772, 0.4871, 0.4291], ["Ge", 0.7717, 0.7674, 0.434], ["Ge", 0.3684, 0.1247, 0.3972], ["Ge", 0.3784, 0.6188, 0.3824], ["Ge", 0.8678, 0.1225, 0.3913], ["Ge", 0.8702, 0.6191, 0.3894], ["Si", 0.141, 0.365, 0.3934], ["Si", 0.1362, 0.882, 0.3917], ["Si", 0.6202, 0.3711, 0.391], ["Si", 0.6426, 0.8809, 0.3869], ["Si", 0.2527, 0.0056, 0.3486], ["Si", 0.2444, 0.493, 0.3458], ["Si", 0.7538, 0.0034, 0.3446], ["Si", 0.7432, 0.4955, 0.3479], ["Ge", 0.0047, 0.2518, 0.3497], ["Ge", 0.0018, 0.7549, 0.349], ["Ge", 0.4945, 0.2463, 0.3489], ["Ge", 0.5088, 0.7554, 0.3465], ["Ge", 0.1264, 0.1236, 0.304], ["Ge", 0.3736, 0.3764, 0.304], ["Ge", 0.1264, 0.6236, 0.304], ["Ge", 0.3736, 0.8764, 0.304], ["Ge", 0.6264, 0.1236, 0.304], ["Ge", 0.8736, 0.3764, 0.304], ["Ge", 0.6264, 0.6236, 0.304], ["Ge", 0.8736, 0.8764, 0.304], ["Ge", 0.0014, 0.9986, 0.2596], ["Ge", 0.2486, 0.2514, 0.2596], ["Ge", 0.0014, 0.4986, 0.2596], ["Ge", 0.2486, 0.7514, 0.2596], ["Ge", 0.5014, 0.9986, 0.2596], ["Ge", 0.7486, 0.2514, 0.2596], ["Ge", 0.5014, 0.4986, 0.2596], ["Ge", 0.7486, 0.7514, 0.2596], ["Ge", 0.3736, 0.1236, 0.2162], ["Ge", 0.3736, 0.6236, 0.2162], ["Ge", 0.8736, 0.1236, 0.2162], ["Ge", 0.8736, 0.6236, 0.2162], ["Si", 0.1264, 0.3764, 0.2162], ["Si", 0.1264, 0.8764, 0.2162], ["Si", 0.6264, 0.3764, 0.2162], ["Si", 0.6264, 0.8764, 0.2162], ["Si", 0.2486, 0.9986, 0.1737], ["Si", 0.2486, 0.4986, 0.1737], ["Si", 0.7486, 0.9986, 0.1737], ["Si", 0.7486, 0.4986, 0.1737], ["Ge", 0.0014, 0.2514, 0.1737], ["Ge", 0.0014, 0.7514, 0.1737], ["Ge", 0.5014, 0.2514, 0.1737], ["Ge", 0.5014, 0.7514, 0.1737], ["Ge", 0.1264, 0.1236, 0.1303], ["Ge", 0.3736, 0.3764, 0.1303], ["Ge", 0.1264, 0.6236, 0.1303], ["Ge", 0.3736, 0.8764, 0.1303], ["Ge", 0.6264, 0.1236, 0.1303], ["Ge", 0.8736, 0.3764, 0.1303], ["Ge", 0.6264, 0.6236, 0.1303], ["Ge", 0.8736, 0.8764, 0.1303], ["Ge", 0.0013, 0.0002, 0.085], ["Ge", 0.2492, 0.2441, 0.0842], ["Ge", 0.0036, 0.5003, 0.084], ["Ge", 0.2453, 0.7507, 0.0844], ["Ge", 0.5063, 0.995, 0.0898], ["Ge", 0.7564, 0.2471, 0.0847], ["Ge", 0.499, 0.5016, 0.0846], ["Ge", 0.7552, 0.7445, 0.0871], ["Ge", 0.4024, 0.1283, 0.0447], ["Ge", 0.3663, 0.6217, 0.0386], ["Ge", 0.8803, 0.1184, 0.0375], ["Ge", 0.8751, 0.63, 0.0387], ["Si", 0.1365, 0.3782, 0.0412], ["Si", 0.12, 0.8784, 0.0407], ["Si", 0.6302, 0.3758, 0.0447], ["Si", 0.6365, 0.8784, 0.0493], ["Si", 0.2509, 0.9577, 0.9888], ["Si", 0.2946, 0.4492, 0.9991], ["Si", 0.727, 0.0082, 0.0026], ["Si", 0.7666, 0.4756, 0.0022], ["Ge", 0.9905, 0.2785, 0.9981], ["Ge", 0.0552, 0.7008, 0.0035], ["Ge", 0.5307, 0.2414, 0.9975], ["Ge", 0.4791, 0.7925, 0.0113], ["O", 0.3617, 0.2028, 0.4923], ["Si", 0.2919, 0.3418, 0.7255], ["Si", 0.6807, 0.5671, 0.6696], ["Si", 0.3516, 0.1157, 0.7686], ["O", 0.0987, 0.8507, 0.6276], ["O", 0.927, 0.3144, 0.8683], ["O", 0.1476, 0.8216, 0.8777], ["O", 0.5468, 0.9469, 0.8421], ["Si", 0.6742, 0.604, 0.8288], ["Si", 0.0147, 0.5517, 0.5177], ["O", 0.9702, 0.4915, 0.4751], ["O", 0.8247, 0.1303, 0.5309], ["O", 0.3736, 0.0946, 0.8176], ["O", 0.5614, 0.8095, 0.6172], ["O", 0.3896, 0.8085, 0.8901], ["Si", 0.3955, 0.5376, 0.6701], ["O", 0.8811, 0.6668, 0.7484], ["O", 0.9305, 0.9226, 0.5364], ["O", 0.1251, 0.4196, 0.8867], ["O", 0.1129, 0.8183, 0.5033], ["O", 0.7906, 0.1371, 0.6804], ["O", 0.3532, 0.4534, 0.8738], ["O", 0.045, 0.1411, 0.5516], ["O", 0.3632, 0.2571, 0.7575], ["O", 0.7365, 0.5048, 0.7113], ["O", 0.9127, 0.8424, 0.4595], ["Si", 0.5985, 0.2543, 0.8999], ["O", 0.1628, 0.3713, 0.7457], ["O", 0.5172, 0.7684, 0.9589], ["Nb", 0.1505, 0.9255, 0.7793], ["O", 0.0659, 0.8184, 0.7458], ["O", 0.5384, 0.5524, 0.8305], ["Si", 0.7616, 0.3624, 0.6114], ["O", 0.3546, 0.4668, 0.7121], ["Si", 0.78, 0.0767, 0.7838], ["O", 0.2797, 0.2653, 0.6821], ["Si", 0.256, 0.3979, 0.9053], ["O", 0.5459, 0.1685, 0.8648], ["O", 0.1167, 0.2813, 0.6182], ["O", 0.7667, 0.9264, 0.9638], ["O", 0.5075, 0.5936, 0.9085], ["O", 0.1154, 0.6461, 0.4363], ["O", 0.9299, 0.4388, 0.7513], ["O", 0.5054, 0.735, 0.5412], ["O", 0.6345, 0.1098, 0.9913], ["O", 0.7415, 0.5779, 0.8728], ["Si", 0.6688, 0.1439, 0.6529], ["Si", 0.7963, 0.5718, 0.9187], ["O", 0.6009, 0.1872, 0.5358], ["O", 0.4072, 0.1999, 0.6014], ["O", 0.4404, 0.0328, 0.7424], ["Si", 0.4614, 0.0572, 0.855], ["O", 0.2614, 0.3199, 0.5616], ["O", 0.7292, 0.875, 0.8854], ["O", 0.6965, 0.7597, 0.4809], ["O", 0.0953, 0.5922, 0.7294], ["Nb", 0.0391, 0.9654, 0.8797], ["O", 0.3539, 0.4121, 0.4508], ["Si", 0.9489, 0.0632, 0.525], ["O", 0.7389, 0.2214, 0.901], ["O", 0.3136, 0.7294, 0.48], ["O", 0.8928, 0.3204, 0.6266], ["O", 0.038, 0.9606, 0.8222], ["Si", 0.2746, 0.1197, 0.9188], ["Si", 0.9671, 0.8558, 0.6511], ["O", 0.4797, 0.9032, 0.4688], ["O", 0.665, 0.0289, 0.6245], ["Si", 0.5719, 0.0448, 0.7222], ["Nb", 0.6764, 0.8612, 0.6462], ["Si", 0.0568, 0.4534, 0.7274], ["Nb", 0.5233, 0.7444, 0.4896], ["O", 0.7187, 0.5075, 0.9556], ["O", 0.2879, 0.2584, 0.91], ["O", 0.0433, 0.4222, 0.6786], ["Nb", 0.106, 0.299, 0.5443], ["O", 0.0042, 0.065, 0.4781], ["O", 0.2646, 0.7546, 0.5631], ["O", 0.4786, 0.3989, 0.5378], ["O", 0.2617, 0.0942, 0.9693], ["O", 0.8655, 0.3739, 0.9986], ["Nb", 0.2075, 0.7205, 0.6182], ["O", 0.6642, 0.2693, 0.6287], ["O", 0.009, 0.4382, 0.5496], ["O", 0.7673, 0.9512, 0.809], ["O", 0.2164, 0.0708, 0.7582], ["O", 0.3608, 0.4443, 0.6319], ["O", 0.295, 0.6766, 0.9353], ["Nb", 0.2945, 0.2955, 0.625], ["Si", 0.2529, 0.7975, 0.9092], ["Si", 0.809, 0.8461, 0.9252], ["O", 0.2165, 0.8836, 0.9481], ["O", 0.7443, 0.5338, 0.793], ["O", 0.9656, 0.9695, 0.683], ["Si", 0.7324, 0.2417, 0.5281], ["O", 0.7172, 0.7034, 0.6705], ["O", 0.8481, 0.8585, 0.6244], ["Si", 0.9962, 0.3821, 0.9052], ["O", 0.7503, 0.2975, 0.4818], ["O", 0.8085, 0.7061, 0.9364], ["O", 0.9377, 0.6771, 0.5238], ["O", 0.3802, 0.044, 0.8972], ["Si", 0.9124, 0.0931, 0.7005], ["O", 0.7299, 0.493, 0.6291], ["O", 0.6239, 0.1093, 0.4516], ["O", 0.5267, 0.2503, 0.943], ["O", 0.9778, 0.7335, 0.6781], ["O", 0.1181, 0.6019, 0.6089], ["O", 0.5617, 0.1477, 0.6869], ["O", 0.6568, 0.0959, 0.7594], ["O", 0.1459, 0.2939, 0.4898], ["O", 0.914, 0.0808, 0.8802], ["Si", 0.0114, 0.3027, 0.6532], ["O", 0.7619, 0.347, 0.5612], ["Si", 0.6749, 0.8809, 0.8388], ["O", 0.1513, 0.0754, 0.8976], ["Si", 0.8418, 0.1986, 0.8662], ["O", 0.154, 0.5915, 0.5186], ["O", 0.02, 0.2907, 0.9439], ["O", 0.3833, 0.9287, 0.0071], ["Si", 0.215, 0.7222, 0.5178], ["O", 0.6657, 0.7461, 0.8217], ["O", 0.4046, 0.3614, 0.0042], ["O", 0.9237, 0.5028, 0.9175], ["O", 0.7978, 0.1798, 0.8189], ["O", 0.2547, 0.4556, 0.9513], ["Nb", 0.4446, 0.2519, 0.5411], ["Si", 0.4362, 0.7077, 0.9234], ["O", 0.0076, 0.1961, 0.6871], ["Si", 0.0039, 0.7035, 0.7256], ["O", 0.5271, 0.5859, 0.4669], ["Si", 0.4914, 0.4926, 0.8729], ["O", 0.891, 0.0783, 0.7506], ["O", 0.321, 0.658, 0.6591], ["O", 0.6215, 0.9251, 0.7013], ["O", 0.5362, 0.5539, 0.6713], ["Si", 0.8199, 0.5355, 0.7506], ["O", 0.268, 0.851, 0.7998], ["Si", 0.9692, 0.8108, 0.5081], ["O", 0.9487, 0.8748, 0.9181], ["O", 0.5828, 0.3878, 0.8829]]}, "definitions": "The barrier for holes is the channel's valence edge less the insulator's, and that for electrons is the insulator's conduction edge less the channel's. By our own rule, the glass's valence edge passes over one filled level for every 20 anions, which in oxides usually puts it 0.2 to 0.7 eV under the highest, and with nitrogen can put it further. Its conduction edge passes over up to as many empty levels that are spread over fewer than ten atoms.", "run_times": ["r²SCAN and HSE06 on the channel's crystal in our DFT code (8 atoms): 227 s on 16 vCPUs (AMD EPYC).", "melt, quench and vibrations of the glass with PET-MAD, 6 runs (124 atoms): 2,899 to 3,081 s each on 4 vCPUs (AMD EPYC).", "r²SCAN relaxation of the glass in our DFT code, 6 runs (124 atoms): 140 to 520 s each on 16 vCPUs (AMD EPYC, Intel Xeon).", "levels of the glass in our DFT code, once with HSE06 and twice with dielectric-dependent PBE0, 6 runs (124 atoms): 265 to 949 s each on 16 vCPUs (AMD EPYC, Intel Xeon).", "melt and quench of the insulator on the channel with PET-MAD, 10 runs (228 atoms): 927 to 2,066 s each on 16 vCPUs (AMD EPYC).", "r²SCAN relaxation of the stack in our DFT code, 10 runs (228 atoms): 238 to 492 s each on 16 vCPUs (Intel Xeon)."]}